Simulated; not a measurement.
{"material": "amorphous SiO₂/largely crystalline HfO₂ with an oxide layer of 75% Zr and 25% Sc", "family": "dipole layers between amorphous silica and largely crystalline hafnia", "design": {"dopant": "Zr", "codopant": "Sc", "share": 25}, "added_cations_1e14_per_cm2": {"Sc": 1.81, "Zr": 5.44}, "method": "Learned potentials made this structure. NEP89 quenched the two films, and PET-MAD relaxed them, and then, with every mass set to 25 u, melted the middle of the stack at 5000 K, held it at 3200 K for 4.5 ps, cooled it to 1400 K in 9 ps and then to 100 K, and relaxed it. r²SCAN at 500 eV (PAW, Γ point, dipole correction) then relaxed it for up to 12 steps, towards 0.12 eV/Å. Atoms tagged 0 stayed where the potentials put them, and those tagged 2 moved as one body. The undoped stacks' and crystalline oxides' values were calculated beforehand in the DFT code, with the same PAW files. A threshold shift is the vacuum step of a blank, which is the same stack with a layer of HfO₂, less this stack's.", "check_against_measurements": "This method missed its check: for six elements, differences between mean shifts were 0.32 V off, where 0.25 was allowed and predicting no change gives 0.44. That supports a large change's direction, and not its size. The other quantities are unchecked. Measured with Sc alone, in other stacks: −0.05 V for a whole film of its oxide, with fixed charge taken out (Adachi et al., ECS Transactions 11(4), 157, 2007). No measured shift was compared for Zr.", "limits": "There is no silicon channel, gate metal or fixed charge, and the layer was put at the interface by hand. The potentials have no explicit long-range electrostatics. PET-MAD's energies favour large dipoles more than r²SCAN's do, so it probably exaggerates differences between layers. The slab's free faces can set its gap. The melt's height is fixed by an assumed volume for each oxide, which the added thickness mostly repeats.", "note": "This is one small glass. Its step scatters from glass to glass by 0.6 to 1.2 V, depending on the layer, so only the mean of many is a prediction. A state's shares are as the DFT code divides it among the atoms, and another division would give other shares.", "zero_of_the_shifts": "The blank only adds HfO₂ to HfO₂, which should shift nothing, yet its vacuum step lies 0.26 ± 0.05 V from that of the stack with no layer, for an unknown cause. So the zero of these shifts is unsure by about that much, and those from the blank were mostly more negative than the measured ones. This layer's mean shift is negative from the blank and positive from the stack with no layer, so the calculation doesn't show which way it moves a threshold.", "threshold_shift_of_all_cells_V": {"mean": -0.095, "standard_error": 0.066, "cells": 127, "mean_from_the_stack_with_no_layer": 0.167}, "r2SCAN": {"vacuum_step_hafnia_less_silica_eV": -0.78, "slab_gap_eV": 4.22, "highest_filled_state_shares": {"Si": 0.01, "O": 0.94, "Hf": 0.02, "Zr": 0.02, "Sc": 0.01}, "lowest_empty_state_shares": {"Si": 0.02, "O": 0.36, "Hf": 0.14, "Zr": 0.41, "Sc": 0.07}, "threshold_shift_V": 0.159, "largest_force_left_eV_per_angstrom": 0.099, "dopants": {"Sc": {"effective_coordination_number": 5.27, "oxygen_bond_angstrom": 2.122, "share_of_its_oxygens_on_Si": 0.0, "share_of_its_oxygens_on_Hf": 0.8}, "Zr": {"effective_coordination_number": 5.38, "oxygen_bond_angstrom": 2.09, "share_of_its_oxygens_on_Si": 0.36, "share_of_its_oxygens_on_Hf": 0.57}}, "Si_O_Si_bridges": 43, "oxygens_on_one_Si": 10, "O_O_bonds": 0}, "structure_from_the_learned_potentials": {"cell_angstrom": [10.5, 10.5, 29.0], "elements": "Si O O Si Si O O O O Si O O O Si O Si O Si O O O O Si O Si Si Si Si O O Si O O O Si Si Si Si O O O O Si O O O Si O O O O O O O O Si O O O O O O O O O Si O Si O Si O Si O O O Hf O O Hf O Hf Hf Hf O O Hf Hf O Hf O O O Hf O Hf O O O O O Hf Hf O O Hf O Hf O O O O O O Hf Hf O O Hf O O O O O Hf O Hf O O O Hf O Hf O O O Hf Hf O O Hf O O O O Zr Zr O Zr O O O Sc O O O Zr O O Zr O O O O O O Sc Zr", "tags": "01111010111010101101110001110011001101001000010100111111110111100010000121221121212121122221121111212221221111211112212212112222221221121211212111111111111111111111111", "positions_angstrom": [[6.169, 8.598, 8.493], [9.401, 0.544, 12.814], [10.039, 3.294, 9.364], [8.824, 1.609, 11.741], [8.743, 7.193, 13.775], [3.147, 6.063, 6.733], [1.852, 7.346, 11.443], [7.966, 6.501, 5.99], [5.484, 8.556, 10.014], [7.531, 5.86, 11.425], [7.401, 7.608, 14.539], [3.481, 0.656, 8.153], [4.647, 3.298, 11.889], [1.668, 5.991, 7.424], [3.358, 9.507, 11.138], [1.436, 3.488, 6.124], [9.368, 8.41, 12.915], [10.242, 9.749, 13.25], [7.749, 8.847, 8.684], [6.804, 2.047, 14.576], [5.095, 0.786, 10.204], [10.268, 8.045, 10.061], [9.06, 3.06, 6.47], [9.16, 4.525, 7.114], [2.323, 1.757, 8.341], [9.691, 4.141, 10.673], [4.527, 5.013, 12.027], [0.903, 6.839, 10.231], [2.502, 4.258, 5.111], [5.231, 5.897, 5.333], [8.764, 7.803, 9.442], [8.146, 4.649, 10.572], [0.892, 1.212, 8.862], [1.892, 6.64, 8.903], [4.948, 9.809, 10.959], [1.864, 2.99, 13.574], [6.396, 6.218, 6.477], [2.344, 8.736, 12.097], [6.425, 4.864, 7.414], [9.197, 1.808, 7.503], [8.36, 5.944, 12.814], [5.918, 7.503, 7.333], [6.14, 3.351, 6.838], [2.119, 2.193, 6.788], [5.834, 2.175, 7.907], [2.979, 2.784, 9.457], [3.899, 4.96, 5.761], [1.122, 9.72, 12.395], [10.445, 3.09, 5.53], [4.702, 3.563, 6.088], [3.131, 8.317, 13.518], [2.095, 2.635, 11.961], [0.192, 5.435, 10.7], [0.176, 9.631, 14.801], [5.939, 5.657, 11.673], [3.16, 3.306, 10.96], [3.317, 4.947, 10.915], [9.071, 1.008, 10.199], [7.493, 2.953, 5.955], [3.92, 5.68, 13.362], [7.802, 7.21, 10.598], [5.519, 10.131, 12.442], [3.376, 2.991, 14.215], [9.209, 6.753, 8.321], [0.376, 6.528, 6.503], [5.028, 0.92, 8.572], [7.258, 1.839, 11.942], [9.854, 1.72, 8.986], [5.696, 10.062, 8.072], [9.309, 6.097, 6.873], [1.32, 4.409, 7.484], [3.389, 6.842, 14.356], [7.384, 10.092, 22.071], [0.48, 5.761, 17.499], [2.131, 2.357, 23.837], [5.635, 3.728, 22.361], [1.982, 3.853, 16.348], [1.988, 6.641, 15.167], [3.886, 6.312, 23.464], [1.972, 6.179, 19.82], [2.134, 3.727, 22.364], [4.119, 9.39, 15.382], [9.134, 8.978, 22.364], [3.917, 8.709, 18.429], [5.637, 5.166, 23.887], [5.594, 9.982, 18.702], [0.346, 7.455, 19.753], [7.383, 7.566, 21.88], [0.386, 6.313, 23.464], [0.382, 7.565, 21.88], [9.134, 7.608, 23.837], [6.927, 6.221, 17.614], [2.259, 10.042, 18.323], [5.636, 10.417, 23.887], [2.113, 4.64, 18.429], [2.171, 0.924, 19.888], [3.724, 3.317, 18.211], [9.175, 3.434, 20.224], [2.131, 7.607, 23.839], [9.194, 8.674, 20.214], [2.134, 8.977, 22.365], [7.386, 6.313, 23.463], [3.879, 7.565, 21.881], [5.555, 3.406, 16.568], [0.384, 1.064, 23.462], [0.384, 10.091, 22.073], [0.327, 1.916, 19.846], [5.602, 3.499, 20.069], [0.32, 0.491, 18.196], [9.016, 8.609, 16.681], [0.38, 2.315, 21.877], [2.129, 3.478, 20.212], [0.401, 3.164, 18.281], [5.556, 4.666, 18.291], [7.398, 7.292, 19.797], [9.134, 10.416, 23.887], [3.878, 2.315, 21.878], [7.363, 2.172, 19.769], [0.386, 4.842, 22.074], [2.135, 10.416, 23.888], [0.736, 8.5, 18.062], [5.632, 2.358, 23.833], [9.124, 6.196, 19.523], [3.842, 7.234, 19.756], [2.137, 5.165, 23.889], [3.885, 1.064, 23.462], [9.132, 2.358, 23.833], [3.885, 4.841, 22.074], [5.632, 7.608, 23.835], [9.135, 3.729, 22.361], [7.112, 0.913, 18.035], [7.385, 1.064, 23.46], [3.884, 10.091, 22.074], [5.629, 8.673, 20.297], [3.835, 5.813, 18.164], [5.634, 8.979, 22.363], [3.886, 2.051, 19.786], [7.38, 2.317, 21.877], [8.992, 0.917, 19.82], [8.89, 10.246, 18.054], [9.136, 5.167, 23.887], [5.69, 6.169, 19.876], [7.385, 4.844, 22.072], [2.072, 8.738, 20.219], [7.086, 7.854, 16.465], [5.67, 1.595, 13.13], [9.672, 3.024, 11.873], [3.733, 2.441, 16.144], [1.171, 4.449, 13.653], [9.495, 3.737, 16.144], [0.901, 2.009, 14.43], [9.318, 4.541, 18.351], [5.74, 9.388, 16.553], [2.206, 1.231, 16.785], [4.417, 0.765, 14.853], [0.551, 8.149, 16.07], [2.407, 9.197, 16.296], [7.52, 3.573, 18.228], [0.499, 4.987, 15.436], [7.318, 8.802, 18.438], [4.104, 0.729, 18.128], [5.656, 0.95, 20.145], [9.86, 6.706, 14.889], [9.046, 1.044, 16.467], [4.593, 7.371, 15.282], [7.481, 2.445, 16.358], [0.376, 1.943, 16.396]]}, "structure_after_r2SCAN": {"cell_angstrom": [10.5, 10.5, 29.0], "elements": "Si O O Si Si O O O O Si O O O Si O Si O Si O O O O Si O Si Si Si Si O O Si O O O Si Si Si Si O O O O Si O O O Si O O O O O O O O Si O O O O O O O O O Si O Si O Si O Si O O O Hf O O Hf O Hf Hf Hf O O Hf Hf O Hf O O O Hf O Hf O O O O O Hf Hf O O Hf O Hf O O O O O O Hf Hf O O Hf O O O O O Hf O Hf O O O Hf O Hf O O O Hf Hf O O Hf O O O O Zr Zr O Zr O O O Sc O O O Zr O O Zr O O O O O O Sc Zr", "tags": "01111010111010101101110001110011001101001000010100111111110111100010000121221121212121122221121111212221221111211112212212112222221221121211212111111111111111111111111", "positions_angstrom": [[6.169, 8.598, 8.493], [9.374, 0.541, 12.753], [10.041, 3.291, 9.358], [8.757, 1.586, 11.69], [8.845, 7.248, 13.627], [3.147, 6.063, 6.733], [1.786, 7.333, 11.424], [7.966, 6.501, 5.99], [5.535, 8.582, 10.044], [7.545, 5.882, 11.378], [7.527, 7.792, 14.344], [3.481, 0.656, 8.153], [4.679, 3.374, 11.734], [1.668, 5.991, 7.424], [3.321, 9.458, 10.934], [1.436, 3.488, 6.124], [9.518, 8.404, 12.723], [10.298, 9.787, 13.118], [7.749, 8.847, 8.684], [6.855, 2.46, 14.326], [5.083, 0.786, 10.207], [10.289, 8.089, 9.993], [9.06, 3.06, 6.47], [9.16, 4.525, 7.114], [2.323, 1.757, 8.341], [9.644, 4.142, 10.646], [4.543, 5.076, 11.907], [0.867, 6.84, 10.197], [2.502, 4.258, 5.111], [5.231, 5.897, 5.333], [8.78, 7.827, 9.421], [8.103, 4.657, 10.505], [0.892, 1.212, 8.862], [1.892, 6.64, 8.903], [4.905, 9.817, 10.962], [1.934, 3.011, 13.421], [6.396, 6.218, 6.477], [2.329, 8.745, 11.958], [6.425, 4.864, 7.414], [9.197, 1.808, 7.503], [8.394, 5.949, 12.756], [5.918, 7.503, 7.333], [6.14, 3.351, 6.838], [2.119, 2.193, 6.788], [5.834, 2.175, 7.907], [3.021, 2.852, 9.344], [3.899, 4.96, 5.761], [1.179, 9.814, 12.262], [10.445, 3.09, 5.53], [4.702, 3.563, 6.088], [3.176, 8.31, 13.322], [2.116, 2.68, 11.798], [0.134, 5.448, 10.663], [0.229, 9.687, 14.665], [5.95, 5.742, 11.595], [3.185, 3.389, 10.839], [3.341, 5.026, 10.79], [9.058, 0.986, 10.163], [7.493, 2.953, 5.955], [3.939, 5.67, 13.263], [7.839, 7.237, 10.585], [5.266, 10.144, 12.533], [3.463, 2.902, 14.017], [9.209, 6.753, 8.321], [0.376, 6.528, 6.503], [5.028, 0.92, 8.572], [7.175, 1.703, 11.832], [9.854, 1.72, 8.986], [5.696, 10.062, 8.072], [9.309, 6.097, 6.873], [1.32, 4.409, 7.484], [3.467, 6.886, 14.218], [7.459, 10.217, 21.852], [0.545, 5.854, 17.284], [2.205, 2.481, 23.618], [5.709, 3.853, 22.142], [2.08, 3.936, 16.148], [2.078, 6.688, 15.036], [3.961, 6.436, 23.245], [2.026, 6.292, 19.61], [2.208, 3.851, 22.144], [4.342, 9.48, 14.951], [9.208, 9.103, 22.145], [3.978, 8.899, 18.231], [5.711, 5.291, 23.668], [5.664, 10.12, 18.453], [0.45, 7.628, 19.543], [7.457, 7.691, 21.661], [0.461, 6.438, 23.245], [0.456, 7.69, 21.66], [9.208, 7.732, 23.618], [7.031, 6.338, 17.446], [2.38, 10.228, 17.958], [5.71, 10.541, 23.668], [2.176, 4.77, 18.239], [2.28, 1.035, 19.595], [3.794, 3.474, 18.043], [9.253, 3.567, 20.01], [2.206, 7.731, 23.62], [9.307, 8.854, 19.939], [2.208, 9.102, 22.146], [7.46, 6.438, 23.244], [3.953, 7.69, 21.662], [5.623, 3.567, 16.404], [0.459, 1.188, 23.242], [0.458, 10.215, 21.854], [0.427, 2.014, 19.632], [5.682, 3.627, 19.864], [0.383, 0.562, 17.975], [9.179, 8.665, 16.592], [0.455, 2.439, 21.658], [2.179, 3.585, 20.002], [0.471, 3.258, 18.068], [5.622, 4.819, 18.112], [7.453, 7.414, 19.586], [9.208, 10.541, 23.668], [3.952, 2.439, 21.659], [7.43, 2.296, 19.555], [0.46, 4.967, 21.855], [2.209, 10.54, 23.669], [1.021, 8.575, 17.815], [5.706, 2.482, 23.614], [9.206, 6.348, 19.342], [3.882, 7.401, 19.545], [2.211, 5.29, 23.67], [3.959, 1.188, 23.243], [9.206, 2.482, 23.614], [3.959, 4.966, 21.855], [5.706, 7.732, 23.616], [9.209, 3.853, 22.142], [7.178, 1.043, 17.837], [7.459, 1.189, 23.241], [3.958, 10.215, 21.855], [5.703, 8.806, 20.067], [3.898, 5.963, 17.971], [5.708, 9.103, 22.144], [3.973, 2.174, 19.584], [7.454, 2.442, 21.658], [9.069, 1.062, 19.609], [8.948, 10.36, 17.888], [9.21, 5.291, 23.668], [5.758, 6.302, 19.684], [7.46, 4.968, 21.852], [2.157, 8.825, 20.043], [7.234, 7.963, 16.287], [5.607, 1.766, 13.095], [9.564, 3.024, 11.841], [3.84, 2.528, 16.059], [1.288, 4.494, 13.485], [9.557, 3.81, 15.926], [0.93, 2.057, 14.246], [9.382, 4.677, 18.206], [5.846, 9.438, 16.298], [2.247, 1.319, 16.556], [4.687, 0.932, 14.871], [0.721, 8.208, 15.884], [2.646, 9.333, 15.921], [7.601, 3.704, 18.026], [0.581, 5.042, 15.254], [7.376, 8.934, 18.232], [4.244, 0.951, 17.827], [5.715, 1.065, 19.929], [9.955, 6.771, 14.737], [9.076, 1.15, 16.263], [4.714, 7.423, 15.063], [7.574, 2.631, 16.147], [0.394, 2.023, 16.202]]}, "run_times": ["melt and quench of 2 cells with the learned potential PET-MAD, 64 runs (167 atoms): 2,352 to 5,204 s each on 4 vCPUs (AMD EPYC, Intel Xeon).", "r²SCAN relaxation, 128 runs (167 atoms): 99 to 1,208 s each on 16 vCPUs (AMD EPYC, Intel Xeon).", "HSE06 single point, 4 runs (167 atoms): 460 to 646 s each on 16 vCPUs (AMD EPYC)."]}